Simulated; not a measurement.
{"material": "amorphous SiO₂/largely crystalline HfO₂ with an oxide layer of Be", "family": "dipole layers between amorphous silica and largely crystalline hafnia", "design": {"dopant": "Be", "codopant": null, "share": 50}, "added_cations_1e14_per_cm2": {"Be": 7.26}, "method": "Learned potentials made this structure. NEP89 quenched the two films, and PET-MAD relaxed them, and then, with every mass set to 25 u, melted the middle of the stack at 5000 K, held it at 3200 K for 4.5 ps, cooled it to 1400 K in 9 ps and then to 100 K, and relaxed it. r²SCAN at 500 eV (PAW, Γ point, dipole correction) then relaxed it for up to 12 steps, towards 0.12 eV/Å. Atoms tagged 0 stayed where the potentials put them, and those tagged 2 moved as one body. The undoped stacks' and crystalline oxides' values were calculated beforehand in the DFT code, with the same PAW files. A threshold shift is the vacuum step of a blank, which is the same stack with a layer of HfO₂, less this stack's.", "check_against_measurements": "This method missed its check: for six elements, differences between mean shifts were 0.32 V off, where 0.25 was allowed and predicting no change gives 0.44. That supports a large change's direction, and not its size. The other quantities are unchecked. No measured shift was compared for Be.", "limits": "There is no silicon channel, gate metal or fixed charge, and the layer was put at the interface by hand. The potentials have no explicit long-range electrostatics. PET-MAD's energies favour large dipoles more than r²SCAN's do, so it probably exaggerates differences between layers. The slab's free faces can set its gap. The melt's height is fixed by an assumed volume for each oxide, which the added thickness mostly repeats.", "note": "This is one small glass. Its step scatters from glass to glass by 0.6 to 1.2 V, depending on the layer, so only the mean of many is a prediction. A state's shares are as the DFT code divides it among the atoms, and another division would give other shares.", "zero_of_the_shifts": "The blank only adds HfO₂ to HfO₂, which should shift nothing, yet its vacuum step lies 0.26 ± 0.05 V from that of the stack with no layer, for an unknown cause. So the zero of these shifts is unsure by about that much, and those from the blank were mostly more negative than the measured ones.", "threshold_shift_of_all_cells_V": {"mean": 0.151, "standard_error": 0.078, "cells": 127, "mean_from_the_stack_with_no_layer": 0.411}, "r2SCAN": {"vacuum_step_hafnia_less_silica_eV": -1.198, "slab_gap_eV": 4.126, "highest_filled_state_shares": {"Si": 0.0, "O": 0.95, "Hf": 0.05, "Be": 0.01}, "lowest_empty_state_shares": {"Si": 0.0, "O": 0.39, "Hf": 0.6, "Be": 0.02}, "threshold_shift_V": -0.668, "largest_force_left_eV_per_angstrom": 0.118, "dopants": {"Be": {"effective_coordination_number": 3.37, "oxygen_bond_angstrom": 1.586, "share_of_its_oxygens_on_Si": 0.29, "share_of_its_oxygens_on_Hf": 0.81}}, "Si_O_Si_bridges": 42, "oxygens_on_one_Si": 12, "O_O_bonds": 0}, "structure_from_the_learned_potentials": {"cell_angstrom": [10.5, 10.5, 28.0], "elements": "Si O O O O Si O Si O O O O O O O O Si O O O O Si Si O Si Si Si Si O O O O O O O O O Si O O O Si Si O O O Si O Si Si Si Si O O Si O O O O O O O Si Si O O Si Si O Si O O O O O O O Hf O O O O O O Hf Hf Hf Hf Hf Hf Hf O O Hf Hf Hf Hf Hf Hf Hf Hf Hf Hf O O O O O Hf O O O Hf O O Hf O O O O O O O O O O O O O Hf O O Hf O O O O O Hf O O O O O Be Be O Be O Be Be O O Be O Be Be O O O", "tags": "0000011001100101111111111000100010000001101111100111010010010100111111102211121211121211122221211111122122122111212211122212221222112222111221121111111111111111", "positions_angstrom": [[9.438, 1.567, 7.577], [3.667, 6.087, 7.737], [10.252, 8.343, 5.957], [7.912, 2.169, 7.73], [0.241, 3.894, 8.858], [0.842, 9.018, 14.644], [2.292, 0.599, 18.526], [0.986, 3.529, 7.485], [6.335, 0.138, 7.492], [5.897, 5.939, 12.1], [4.78, 0.538, 11.19], [3.45, 8.221, 9.26], [4.907, 9.695, 5.6], [5.598, 1.313, 14.35], [9.073, 8.654, 8.456], [8.564, 4.671, 13.621], [1.761, 5.716, 12.021], [6.978, 1.775, 12.075], [1.26, 5.854, 10.478], [8.69, 8.68, 12.793], [3.849, 9.714, 13.281], [6.05, 7.025, 10.942], [9.99, 9.096, 12.03], [2.931, 6.539, 12.756], [10.403, 5.11, 9.88], [6.342, 1.71, 7.847], [2.511, 9.424, 8.67], [1.383, 8.343, 6.16], [0.765, 8.95, 13.028], [2.467, 2.821, 7.607], [5.47, 8.047, 7.54], [5.261, 2.635, 7.031], [0.384, 3.265, 13.348], [9.355, 0.16, 6.796], [1.267, 4.969, 6.811], [10.402, 2.577, 6.721], [9.43, 6.233, 9.197], [3.481, 10.419, 6.012], [10.253, 1.352, 8.971], [1.744, 10.277, 9.794], [5.365, 6.394, 9.619], [2.72, 5.62, 6.49], [8.728, 10.243, 15.606], [9.698, 4.386, 11.178], [6.041, 1.962, 9.45], [5.164, 8.338, 11.326], [6.88, 0.867, 13.429], [7.583, 8.795, 6.211], [6.082, 9.27, 6.676], [5.677, 1.918, 11.026], [4.938, 9.708, 12.103], [8.973, 7.67, 9.73], [2.229, 6.995, 5.726], [1.287, 1.994, 11.064], [9.071, 9.065, 6.867], [2.196, 9.582, 5.441], [5.906, 4.005, 14.26], [1.453, 8.596, 7.766], [3.56, 4.339, 5.824], [7.528, 7.54, 10.466], [3.37, 10.364, 7.652], [10.065, 0.089, 11.342], [4.518, 7.212, 8.549], [3.714, 2.834, 6.51], [7.446, 1.295, 18.183], [0.447, 5.762, 12.991], [1.699, 2.735, 12.407], [9.864, 4.546, 12.791], [8.233, 0.464, 14.206], [0.548, 0.779, 10.259], [4.875, 3.198, 11.58], [3.457, 1.497, 5.581], [0.337, 9.876, 20.532], [3.842, 2.102, 20.74], [4.106, 6.685, 15.125], [6.491, 7.855, 14.238], [9.866, 9.084, 15.329], [7.34, 0.63, 22.121], [4.408, 4.78, 17.097], [7.336, 9.876, 20.534], [5.756, 6.153, 19.224], [5.322, 3.15, 18.917], [1.737, 8.759, 18.738], [5.588, 7.037, 22.552], [8.629, 2.619, 17.102], [3.84, 0.628, 22.12], [7.357, 9.745, 18.386], [7.561, 6.063, 18.484], [1.368, 7.116, 17.37], [2.088, 8.467, 21.017], [9.089, 3.22, 21.036], [9.087, 4.594, 22.506], [2.09, 1.78, 22.556], [5.556, 7.937, 15.853], [5.589, 8.467, 21.016], [3.539, 2.202, 18.053], [3.513, 0.504, 14.781], [1.636, 3.456, 15.293], [4.629, 4.647, 12.922], [3.942, 5.78, 18.744], [3.774, 9.516, 18.251], [7.338, 5.887, 22.131], [3.838, 5.887, 22.13], [5.63, 8.818, 18.854], [9.088, 7.036, 22.552], [5.587, 9.841, 22.483], [7.666, 2.822, 15.346], [2.086, 4.594, 22.505], [5.59, 3.219, 21.037], [4.298, 9.681, 16.201], [7.4, 9.606, 16.329], [1.723, 10.27, 15.115], [0.338, 5.886, 22.13], [1.638, 7.673, 15.19], [3.836, 4.627, 20.551], [0.339, 0.63, 22.12], [9.34, 3.424, 18.898], [5.447, 2.506, 16.693], [2.782, 2.095, 16.173], [0.337, 4.628, 20.55], [5.588, 4.595, 22.505], [7.339, 4.629, 20.55], [3.602, 7.486, 17.627], [0.339, 2.105, 20.741], [9.091, 9.839, 22.485], [2.087, 7.036, 22.55], [6.433, 9.906, 12.798], [3.839, 7.35, 20.735], [0.338, 7.35, 20.733], [9.089, 8.466, 21.017], [0.029, 3.399, 16.582], [10.078, 6.214, 17.782], [2.09, 3.219, 21.036], [9.09, 1.779, 22.558], [7.338, 7.35, 20.734], [7.34, 2.105, 20.742], [4.881, 0.713, 18.364], [3.252, 4.394, 14.548], [0.483, 4.478, 18.364], [5.591, 1.779, 22.559], [2.09, 9.842, 22.485], [1.902, 6.023, 18.932], [8.782, 8.513, 18.894], [3.834, 9.875, 20.532], [6.032, 2.63, 15.251], [2.873, 7.062, 14.274], [10.133, 8.109, 10.756], [1.18, 10.186, 19.106], [2.425, 4.172, 12.027], [7.464, 4.005, 14.375], [3.618, 5.302, 15.811], [6.873, 7.055, 17.001], [2.508, 1.99, 13.57], [7.321, 8.639, 13.303], [9.414, 0.823, 16.566], [5.989, 1.799, 18.077], [5.725, 3.897, 17.466], [7.266, 4.358, 17.525], [1.878, 5.211, 16.464], [2.156, 3.373, 18.904]]}, "structure_after_r2SCAN": {"cell_angstrom": [10.5, 10.5, 28.0], "elements": "Si O O O O Si O Si O O O O O O O O Si O O O O Si Si O Si Si Si Si O O O O O O O O O Si O O O Si Si O O O Si O Si Si Si Si O O Si O O O O O O O Si Si O O Si Si O Si O O O O O O O Hf O O O O O O Hf Hf Hf Hf Hf Hf Hf O O Hf Hf Hf Hf Hf Hf Hf Hf Hf Hf O O O O O Hf O O O Hf O O Hf O O O O O O O O O O O O O Hf O O Hf O O O O O Hf O O O O O Be Be O Be O Be Be O O Be O Be Be O O O", "tags": "0000011001100101111111111000100010000001101111100111010010010100111111102211121211121211122221211111122122122111212211122212221222112222111221121111111111111111", "positions_angstrom": [[9.438, 1.567, 7.577], [3.667, 6.087, 7.737], [10.252, 8.343, 5.957], [7.912, 2.169, 7.73], [0.241, 3.894, 8.858], [1.078, 9.127, 14.521], [2.59, 0.754, 18.432], [0.986, 3.529, 7.485], [6.335, 0.138, 7.492], [6.048, 6.012, 12.069], [4.891, 0.605, 11.22], [3.45, 8.221, 9.26], [4.907, 9.695, 5.6], [5.847, 1.366, 14.234], [9.073, 8.654, 8.456], [8.766, 4.882, 13.65], [1.917, 5.768, 11.892], [7.151, 1.835, 11.947], [1.348, 5.88, 10.367], [8.888, 8.622, 12.837], [4.061, 9.728, 13.283], [6.126, 7.083, 10.901], [10.114, 9.108, 11.995], [3.11, 6.583, 12.603], [10.455, 5.142, 9.854], [6.342, 1.71, 7.847], [2.511, 9.424, 8.67], [1.383, 8.343, 6.16], [0.961, 9.053, 12.908], [2.467, 2.821, 7.607], [5.47, 8.047, 7.54], [5.261, 2.635, 7.031], [0.534, 3.368, 13.313], [9.355, 0.16, 6.796], [1.267, 4.969, 6.811], [10.402, 2.577, 6.721], [9.43, 6.233, 9.197], [3.481, 10.419, 6.012], [10.253, 1.352, 8.971], [1.762, 10.295, 9.789], [5.404, 6.421, 9.61], [2.72, 5.62, 6.49], [8.996, 10.375, 15.466], [9.796, 4.457, 11.191], [6.047, 1.996, 9.421], [5.251, 8.406, 11.25], [7.116, 0.917, 13.293], [7.583, 8.795, 6.211], [6.082, 9.27, 6.676], [5.782, 1.971, 11.004], [5.113, 9.753, 12.077], [9.035, 7.686, 9.728], [2.229, 6.995, 5.726], [1.312, 2.021, 11.039], [9.071, 9.065, 6.867], [2.196, 9.582, 5.441], [6.118, 4.071, 14.168], [1.453, 8.596, 7.766], [3.56, 4.339, 5.824], [7.597, 7.614, 10.46], [3.37, 10.364, 7.652], [10.073, 0.1, 11.311], [4.518, 7.212, 8.549], [3.714, 2.834, 6.51], [7.745, 1.444, 18.044], [0.642, 5.864, 12.907], [1.806, 2.797, 12.332], [10.033, 4.672, 12.785], [8.496, 0.544, 14.036], [0.567, 0.801, 10.25], [5.003, 3.255, 11.562], [3.457, 1.497, 5.581], [0.645, 10.037, 20.384], [4.149, 2.263, 20.592], [4.284, 6.742, 14.98], [6.578, 7.958, 14.154], [10.126, 9.199, 15.244], [7.648, 0.791, 21.973], [4.657, 4.892, 16.957], [7.644, 10.037, 20.386], [6.056, 6.281, 19.091], [5.637, 3.297, 18.77], [2.019, 8.904, 18.564], [5.896, 7.198, 22.404], [8.901, 2.762, 16.962], [4.147, 0.79, 21.972], [7.646, 9.892, 18.241], [7.845, 6.18, 18.314], [1.625, 7.271, 17.223], [2.396, 8.628, 20.869], [9.397, 3.382, 20.888], [9.395, 4.756, 22.358], [2.398, 1.941, 22.408], [5.687, 8.002, 15.789], [5.896, 8.628, 20.868], [3.842, 2.343, 17.935], [3.752, 0.608, 14.706], [1.864, 3.51, 15.188], [4.798, 4.715, 12.876], [4.24, 5.917, 18.601], [4.072, 9.669, 18.152], [7.646, 6.048, 21.983], [4.146, 6.048, 21.982], [5.929, 8.954, 18.718], [9.396, 7.197, 22.404], [5.895, 10.002, 22.336], [7.918, 2.895, 15.201], [2.394, 4.756, 22.357], [5.897, 3.38, 20.889], [4.551, 9.826, 16.113], [7.673, 9.764, 16.197], [1.958, 10.373, 15.004], [0.646, 6.047, 21.982], [1.877, 7.778, 15.04], [4.144, 4.788, 20.403], [0.647, 0.791, 21.972], [9.607, 3.605, 18.758], [5.711, 2.614, 16.56], [3.051, 2.185, 16.069], [0.645, 4.789, 20.402], [5.896, 4.756, 22.357], [7.647, 4.79, 20.402], [3.939, 7.629, 17.472], [0.646, 2.266, 20.593], [9.399, 10.0, 22.337], [2.395, 7.197, 22.402], [6.659, 9.951, 12.668], [4.146, 7.511, 20.587], [0.645, 7.511, 20.585], [9.396, 8.627, 20.869], [0.29, 3.535, 16.47], [10.362, 6.359, 17.638], [2.398, 3.38, 20.888], [9.397, 1.94, 22.41], [7.646, 7.511, 20.586], [7.648, 2.266, 20.594], [5.188, 0.854, 18.254], [3.451, 4.455, 14.446], [0.777, 4.629, 18.229], [5.899, 1.94, 22.411], [2.397, 10.003, 22.337], [2.195, 6.191, 18.771], [9.1, 8.698, 18.746], [4.142, 10.036, 20.384], [6.291, 2.692, 15.119], [3.077, 7.149, 14.109], [10.226, 8.118, 10.719], [1.465, 10.326, 18.954], [2.536, 4.211, 11.906], [7.667, 4.126, 14.309], [3.775, 5.391, 15.708], [7.127, 7.201, 16.871], [2.655, 2.065, 13.476], [7.486, 8.669, 13.246], [9.702, 0.985, 16.381], [6.283, 1.938, 17.945], [5.992, 4.021, 17.294], [7.528, 4.496, 17.324], [2.135, 5.322, 16.334], [2.463, 3.543, 18.758]]}, "run_times": ["melt and quench of 2 cells with the learned potential PET-MAD, 64 runs (160 atoms): 2,552 to 5,423 s each on 4 vCPUs (AMD EPYC, Intel Xeon).", "r²SCAN relaxation, 127 runs (160 atoms): 100 to 763 s each on 16 vCPUs (AMD EPYC, Intel Xeon).", "HSE06 single point, 4 runs (160 atoms): 381 to 795 s each on 16 vCPUs (AMD EPYC, Intel Xeon)."]}